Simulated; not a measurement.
{"formula": "YSc7", "space_group": "Fm-3m", "property": "relaxed structure and formation energy", "method": {"name": "r²SCAN", "program": "dft", "known_error": "On alloys and other crystals with few anions or none in our tests, it missed measured formation enthalpies by 0.05 eV per atom and volumes by 1.5% on average. Its competing phases and elements may have used any of our builds. Put on one zero, their energies agreed within 0.13 meV per atom in nine of ten, but about one magnetic run in fifty ended in another state."}, "notes": ["A learned potential took the relaxation's first steps, and DFT finished it. No distortion of lower symmetry was looked for, except any that an order of spins or orbitals brings, so the crystal may be unstable against one.", "The hull is built from a list of measured and predicted phases of these elements, in the same method. Most of those were relaxed by a learned potential and then loosely by DFT, which in a few left the potential's cell as it was.", "In our tests the cohesive energies of 22 transition metals missed by 0.4 eV per atom on average, and a compound carries its elements' errors in proportion.", "The states at the Fermi level are averaged over about 0.1 eV.", "A label such as Sc1 counts that element's sites, in the structure's order.", "The formation energy is relative to hcp Y (ferromagnetic in r²SCAN, unlike the real metal; the moments lower that metal by about 40 meV per Y atom) and hcp Sc (ferromagnetic in r²SCAN, unlike the real metal; the moments lower that metal by about 40 meV per Sc atom).", "r²SCAN can give a metal moments that are too large, or that the real one lacks, and can choose the wrong order."], "caution": "Some of these results are doubtful; see the notes after them.", "values": {"formation_energy_eV_per_atom": 0.09, "energy_above_hull_meV_per_atom": 90, "cohesive_energy_eV_per_atom": 3.95, "band_gap_eV": 0.0, "states_at_fermi_level_per_eV_per_atom": 1.08, "unenhanced_sommerfeld_coefficient_mJ_per_K2_per_mol_of_atoms": 2.54, "density_g_per_cm3": 3.18, "volume_Å3_per_atom": 26.31, "magnetic_order": "antiferromagnetic", "kind_of_order_is_decided_in_this_method": true, "net_moment_μB_per_formula_unit": 0.0, "dimensions_of_bonding": 3, "is_polar": false, "nearest_neighbours_Å": {"Sc–Sc": 3.34, "Y–Sc": 3.34}, "neighbours": {"Y": "12 Sc at 3.34 Å [cuboctahedron]", "Sc1": "12 Sc at 3.34 Å [cuboctahedron]", "Sc2": "2 Y at 3.34 Å and 10 Sc at 3.34 Å [cuboctahedron]"}, "lowest_mixture_of_other_formulas": [{"formula": "Sc", "share_of_atoms": 0.875}, {"formula": "Y", "share_of_atoms": 0.125}], "energy_above_that_mixture_meV_per_atom": 90}, "structure": {"cell": {"a": 9.443}, "sites": [["Y", "4a", 0, 0, 0], ["Sc", "4b", 0.5, 0.5, 0.5], ["Sc", "24d", 0, 0.25, 0.25]], "relaxed_in": "r²SCAN", "before_relaxation": {"source": "a calculated one from the Alexandria database", "space_group": "Fm-3m", "cell": {"a": 9.331}, "sites": [["Y", "4a", 0, 0, 0], ["Sc", "4b", 0.5, 0.5, 0.5], ["Sc", "24d", 0, 0.25, 0.25]]}}, "notes_on_the_results": {"notes": ["Another structure of this formula, one from Alexandria in space group Immm, lies 38 meV per atom below the crystal. That structure has a formation energy of 0.052 eV per atom and 26.2 Å³ per atom, and is listed with 8 atoms in its primitive cell. On its own mesh of k-points, that structure's gap is zero in r²SCAN.", "In its magnetic order, a distortion strains the crystal by up to 2.7% and shifts atoms by up to 0.04 Å, which is averaged out in the structure that is given."]}, "run_times": {"relaxation_and_ground_state": ["The learned potential PET-MAD, first guess at the structure, which DFT may not use (8 atoms): 13 s on 4 vCPUs (Intel Xeon).", "r²SCAN single point, 11 runs (8 atoms): from 8 s (6×6×6 k-mesh, light settings) to 51 s (6×6×6 k-mesh, spin-polarised, light settings) on 4 vCPUs (Intel Xeon), summing to 5.4 min.", "r²SCAN single point, 3 runs (16 atoms, spin-polarised): from 30 s to 46 s (both of those: 108 k-points, light settings) on 16 vCPUs (Intel Xeon), summing to 1.9 min.", "r²SCAN relaxation, 2 runs (spin-polarised): 22 s (8 atoms, 6×6×6 k-mesh, 4 steps) and 45 s (16 atoms, 96 k-points, 6 steps) on 16 vCPUs (Intel Xeon).", "r²SCAN single point, 2 runs (8 atoms, 6×6×6 k-mesh, spin-polarised, light settings): 62 to 79 s each on 4 vCPUs (Intel Xeon).", "r²SCAN single point with band energies (16 atoms, 216 k-points, bands at 78 k-points, spin-polarised): 96 s on 16 vCPUs (Intel Xeon).", "Together these used 1.8 vCPU-hours."]}}